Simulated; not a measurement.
{"formula": "SrAgAlF6", "space_group": "P-31c", "property": "band gap under pressure", "method": {"name": "r²SCAN, from cells of slightly less and more volume with the shape and atoms relaxed, at 0 K", "program": "dft", "known_error": "In our tests of r²SCAN on nine mostly stiff crystals without moments, the gap's dE/d ln V was on average 1.0 eV from the measured one and its dE/dP 7 meV per GPa, though a soft crystal's error per GPa can be many times that."}, "notes": ["The remaining notes are on the crystal's structure and ground state.", "r²SCAN puts Cu's and Ag's filled d levels too high, so such a compound's gap is typically 1 to 2 eV too narrow, and can close."], "caution": "Some of these results are doubtful; see the notes after them.", "structure": {"cell": {"a": 5.661, "c": 9.487}, "sites": [["Ag", "2c", "1/3", "2/3", 0.25], ["Sr", "2b", 0, 0, 0], ["Al", "2d", "2/3", "1/3", 0.25], ["F", "12i", 0.0791, 0.3972, 0.6395]], "relaxed_in": "r²SCAN", "starting_structure": "a calculated one from the Open Quantum Materials Database"}, "values": {"gap_slope_with_pressure_meV_per_GPa": 7.6, "gap_slope_with_log_volume_eV": -0.42, "least_direct_gap_slope_with_log_volume_eV": -0.42, "hydrostatic_bulk_modulus_GPa": 55.6}, "ground_state": {"method": "r²SCAN", "program": "dft", "energy_above_hull_meV_per_atom": 45, "band_gap_eV": 3.56, "magnetic_order": "none"}, "notes_on_the_results": {"notes": ["With 2% less and more volume (steps of 0.02 in ln V), and the shape and atoms relaxed, the pressure changes by +1.14 and −1.08 GPa, which is a bulk modulus of 55.6 GPa. Each 1% of volume changes a by 0.08% and c by 0.83%.", "The r²SCAN gap changes by +8 meV when squeezed and by −9 meV when stretched, so dE/d ln V is −0.42 eV and dE/dP is 7.6 meV per GPa.", "The gap stays direct, so the least direct gap has nearly the same slope.", "A slope of under 1 eV in the volume is within the method's error, so even its sign is unsure."]}, "run_times": {"this_property": ["r²SCAN relaxation in a fixed cell, 5 runs (18 atoms, 196 k-points): from 7 s (1 step) to 18 s (4 steps) on 16 vCPUs (AMD EPYC), summing to 61 s.", "r²SCAN single point with band energies, 3 runs (18 atoms, 48 k-points): from 10 s to 16 s (both of those: bands at 30 k-points) on 4 vCPUs (AMD EPYC), summing to 37 s.", "Together these used 19 vCPU-minutes."]}}